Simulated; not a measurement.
{"formula": "Ti3O5", "space_group": "C2/c", "property": "surface energy and work function", "of": {"face": "(1 3 2)", "termination": "Ti3O5, with Ti3O5 at 1.44 Å beneath it as cut"}, "method": {"name": "r²SCAN on a slab", "program": "dft", "known_error": "In our r²SCAN tests on four faces of Fe and Ni, work functions were 0.25 to 1.0 eV too low, and Fe's mean surface energy matched measurement; other magnets' are untested."}, "notes": ["The surface stress is rough: in our test on one face of a metal, it went from 0.8 to 1.9 N/m with the mesh and the thickness.", "The moments are sizes, for each element's outermost atoms, however deep those lie. Each is within a sphere whose radius is about 0.4 of its atom's shortest bond, so a change in that bond at the face changes the value by that alone.", "The cut breaks 20.3 Ti–O (1.88 to 2.20 Å) bonds per nm², for the two new faces together.", "The slab's atoms weren't shaken in DFT, so any distortion that orders the orbitals at the face may have been missed. In our tests with a U on six faces whose ions have a choice of orbitals, shaking lowered two surface energies, by 12 and 23%.", "The slab is bare and stoichiometric. A learned potential (PET-OMat) chose its cut and starting positions, from which r²SCAN relaxed it. A reconstruction may have been missed, and no other thickness was tried.", "The remaining notes are on the crystal's structure and ground state.", "Without a U, r²SCAN can turn an insulating oxide or halide with moments into a metal.", "r²SCAN can give a metal moments that are too large, or that the real one lacks, and can choose the wrong order."], "caution": "Some of these results are doubtful; see the notes after them.", "values": {"surface_energy_J_per_m2": 1.47, "work_function_eV": 3.67, "tensile_surface_stress_averaged_over_directions_N_per_m": -0.7, "outer_atoms_move_out_from_slab_middle_A": {"Ti": {"least": -0.83, "greatest": -0.22}, "O": {"least": -0.15, "greatest": 0.19}}, "moment_within_spheres_of_topmost_atoms_μB": {"Ti": {"least": 0.07, "greatest": 0.43}}, "their_moment_within_spheres_in_the_crystal_μB": {"Ti": 0.44}}, "structure": {"cell": {"a": 10.21, "b": 5.041, "c": 7.144, "beta": 111.62}, "sites": [["Ti", "4a", 0, 0, 0], ["Ti", "8f", 0.1307, 0.494, 0.2191], ["O", "4e", 0, 0.1936, 0.25], ["O", "8f", 0.0804, 0.3423, 0.9422], ["O", "8f", 0.1895, 0.1542, 0.6563]], "relaxed_in": "r²SCAN", "starting_structure": "a measured one from the Crystallography Open Database", "slab": {"atoms": 128, "thickness_A": 11.6, "surface_cell": {"a": 10.5, "b": 11.27, "gamma": 89.1}}}, "ground_state": {"method": "r²SCAN", "program": "dft", "energy_above_hull_meV_per_atom": 7, "magnetic_order": "ferromagnetic"}, "notes_on_the_results": {"notes": ["The slab was started in the crystal's magnetic order, and no other was tried, but the spins of some Ti atoms near a face turned over.", "In r²SCAN+U (U = 1.4 eV on Ti) the crystal has a gap of 0.10 eV. Here it's relaxed and cut without the U, since our slabs can't be started from the orbitals that it fills with one. The slab's d or f electrons may still have settled in other orbitals than the crystal's, which isn't checked directly."]}, "run_times": {"this_property": ["The learned potential PET-OMat, first guess at the structure, which DFT may not use (16 atoms): 9 s on 4 vCPUs (AMD EPYC).", "The learned potential PET-OMat, screening and relaxations of candidate slabs, 5 runs: from 9 s (at most 96 atoms) to 7.8 min (at most 96 atoms, 16 faces) on 16 vCPUs (AMD EPYC), summing to 16 min.", "r²SCAN relaxation in a fixed cell, 3 runs (spin-polarised, cell with vacuum): from 16 min (32 atoms, 56 k-points, 13 steps) to 37 min (64 atoms, 28 k-points, 14 steps) on 16 vCPUs (AMD EPYC), summing to 86 min.", "r²SCAN relaxation in a fixed cell (128 atoms, 16 k-points, spin-polarised, cell with vacuum, 15 steps): 2.3 h on 32 vCPUs (Intel Xeon).", "r²SCAN single point, 7 runs (spin-polarised): from 1.8 min (16 atoms, 1,100 k-points) to 12 min (64 atoms, 60 k-points, cell with vacuum) on 16 vCPUs, summing to 55 min.", "r²SCAN single point (128 atoms, 30 k-points, spin-polarised, cell with vacuum): 33 min on 32 vCPUs (Intel Xeon).", "Together these used 133 vCPU-hours.", "These runs were for 4 cuts of its faces together."]}}